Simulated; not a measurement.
{"formula": "Y0.5In0.5TaO4", "space_group": "P2/c", "property": "random alloy", "of": {"alloy": "Y1-xInxTaO4", "x": 0.5}, "method": {"name": "r²SCAN on a special quasirandom cell of 120 atoms, at 0 K and without the entropy of mixing; the gap is HSE06's without spin–orbit coupling, self-consistent on one k-point, plus what a dense mesh adds in the end members, and with degenerate band edges averaged", "program": "The DFT code, and icet 4.0 for the arrangement"}, "notes": ["The gap with spin–orbit coupling is HSE06's, less the 0.02 eV that the coupling takes from the end members' gaps in r²SCAN, in proportion.", "In our tests two codes' mixing energies differed by up to 1.3 meV per atom, which here would be 0.03 eV in the interaction parameter.", "The distances are means over each shared site's 6 nearest atoms.", "Coordinates of k are in the reciprocal axes of the conventional cell."], "caution": "Some of these results are doubtful; see the notes after them.", "values": {"band_gap_eV": 5.46, "band_gap_with_spin_orbit_eV": 5.44, "gap_type": null, "bowing_at_this_x_eV": null, "end_members_gaps_in_this_structure_eV": {"YTaO4": 5.7}, "mixing_energy_meV_per_atom": 16.8, "interaction_parameter_eV_per_shared_site": 0.403, "formation_energy_eV_per_atom": -3.081, "density_g_per_cm3": 7.74, "volume_Å3_per_atom": 12.4, "volume_above_vegards_law_percent": 1.7, "mean_nearest_neighbour_distances_Å": {"Y–O": 2.27, "In–O": 2.19}}, "structure": {"cell": {"a": 4.984, "b": 5.739, "c": 5.211, "beta": 93.17}, "sites": [[{"Y": 0.5, "In": 0.5}, "2e", 0, 0.1968, 0.25], ["Ta", "2f", 0.5, 0.6792, 0.25], ["O", "4g", 0.243, 0.1131, 0.6027], ["O", "4g", 0.2855, 0.4059, 1.0462]], "relaxed_in": "r²SCAN", "starting_structure": "one between the relaxed YTaO4 and InTaO4, both begun in the structure of YTaO4, which is a measured one from the Crystallography Open Database"}, "ground_state": {"method": "r²SCAN", "program": "dft", "energy_above_hull_meV_per_atom": 17}, "notes_on_the_results": {"notes": ["The conduction bottom has only 47% of its weight near k = (0.13, 0, 0.45), unlike an end member's, so the gap counts as neither direct nor indirect. It may be narrower in a larger cell.", "The bowing has no value, since the end members' structures differ too much. Taken as they stand, the gaps would give 1.93 eV.", "That figure is of the gap from near k = (0.33, 0, −0.26) to near k = (0.13, 0, 0.45), which is 6.56 eV in YTaO4 and 5.32 in InTaO4.", "In the form that it relaxes to, InTaO4 has a gap of 5.32 eV.", "InTaO4 keeps this space group, but differs much from YTaO4 in its atoms' places or its cell's shape, and the mixing energy and Vegard's law are taken from that form.", "The structure is the supercell's average, in YTaO4's symmetry, and the atoms lie up to 0.18 Å from its sites. A learned potential took the relaxation's first steps, and DFT finished it.", "The formation energy is relative to tetragonal In, hcp Y (ferromagnetic in r²SCAN, unlike the real metal; the moments lower that metal by about 40 meV per Y atom), bcc Ta and O₂ molecules."], "on_the_method": {"known_error": "In our tests on 35 oxides of early transition metals to which it gave over 4 eV, HSE06's gap was always wider than the measured one, mostly an edge of absorption, by 1.0 eV on average."}}, "run_times": {"this_property": ["r²SCAN single point, 8 runs (12 atoms): from 6 s (48 k-points) to 18 s (256 k-points) on 4 vCPUs, summing to 1.7 min.", "r²SCAN relaxation, 4 runs (12 atoms): from 8 s (48 k-points, 2 steps) to 18 s (72 k-points, 6 steps) on 4 vCPUs, summing to 57 s.", "r²SCAN relaxation (120 atoms, 2×2×2 k-mesh, 5 steps): 86 s on 16 vCPUs (AMD EPYC).", "r²SCAN single point with band energies, 3 runs: from 7 s (12 atoms, 72 k-points, bands at 149 k-points) to 76 s (120 atoms, 1 k-point, bands at 13 k-points) on 16 vCPUs (AMD EPYC), summing to 91 s.", "r²SCAN single point with band energies, 7 runs (12 atoms): from 7 s (72 k-points, bands at 15 k-points) to 10 s (72 k-points, bands at 39 k-points) on 4 vCPUs (AMD EPYC), summing to 56 s.", "r²SCAN+SOC single point with band energies (12 atoms, 48 k-points, bands at 16 k-points): 7 s on 16 vCPUs (AMD EPYC).", "r²SCAN+SOC single point with band energies, 2 runs (12 atoms, 10 k-points, bands at 9 k-points): 14 to 15 s each on 4 vCPUs (AMD EPYC).", "The learned potential PET-MAD, first guess at the structure, which DFT may not use (12 atoms): 13 s on 4 vCPUs (Intel Xeon).", "The learned potential PET-MAD, relaxations of the shaken end members, with the choice of their supercell (120 atoms): 30 s on 4 vCPUs (Intel Xeon).", "HSE06 single point with band energies, 4 runs (12 atoms, bands at 9 k-points): from 12 s (40 k-points) to 24 s (10 k-points) on 16 vCPUs (AMD EPYC), summing to 72 s.", "icet and the learned potential PET-MAD, search for a special quasirandom structure, and its relaxation to start DFT from (120 atoms): 55 s on 4 vCPUs (Intel Xeon).", "HSE06 single point with unfolded bands (120 atoms, 1 k-point, bands at 9 k-points): 81 min on 16 vCPUs (AMD EPYC).", "Together these used 23 vCPU-hours.", "Of these, the runs added for a random alloy's supercell (methods run: r²SCAN, a learned potential, HSE06, r²SCAN+SOC) used 23 vCPU-hours.", "A calculation may also rest on runs that weren't added for it.", "Its runs, timed or not, include those on its pure end members."]}}